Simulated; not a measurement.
{"title": "A matched pair for the selective deposition of HfO₂: Hf(NMe₂)₄, with aniline as the inhibitor, on H-covered Ru and on HfO₂", "precursor": "Hf(NMe₂)₄ [tetrakis(dimethylamido)hafnium]", "inhibitor": "aniline", "co-reactant": "H₂O [water]", "series": ["Selective deposition: Hf(NMe₂)₄ [tetrakis(dimethylamido)hafnium], after aniline, on two surfaces. The first is each member in turn, and the second is amorphous HfO₂ with 6.7 OH per nm²"], "method": "Plane-wave PAW DFT, on periodic slabs. Learned potentials quenched any glass and proposed the poses and paths, and r²SCAN+rVV10 refined the lowest, so it gives the structures, bond lengths and charges. The other functionals' energies are single points on those structures, with hybrids only where the slab has a gap. A lower pose or path may exist, and only a few sorts of first reaction were searched. On a layer those were up to three sorts at what is left of the surface, and one attack on the inhibitor.", "known_errors": "Such calculations failed our test of whether they predict a measured selectivity. A kinetic rule, which we fixed beforehand, turned their energies into a call of growth on one surface, on the other, or with no selectivity. It was right for 22 of 50 published cases (44%), where always saying “no selectivity” is right for 25. Of the 25 selective cases it got 6 and had 3 backwards, and it called 9 of the other 25 selective. Where all the functionals agreed it was right for 19 of 38. On 24 further cases it got 11, as does that same guess. This tests the slabs, the energies and that rule together, and says nothing of any one energy's accuracy. The simpler comparisons of rates that are given here weren't tested themselves, and neither they nor the methods' agreement should be read as a forecast of whether or where a film grows. Each surface is one small, ideal patch, which is taken to stay as it is. A rate is that of the most reactive site that was found, however scarce, so a face with few such sites can seem as reactive as one with many. Steps, grain boundaries, dirt, later reactions, the precursor's decomposition in the gas and the growth of nuclei are left out, so a ratio of first steps' rates isn't a film's selectivity. This method's transition states missed our check against measurements: r²SCAN+rVV10 put 18 of 19, mostly of small molecules on silicon and metals, lower against the gas than experiments do, and was off by 0.38 eV on average (76% of their mean size, or 3.7 decades in a rate at 250 °C), and rev-vdW-DF2 by 0.30 eV (59%). A second check judged r²SCAN+rVV10's mean errors by pass marks that we fixed beforehand. Its measurements are mostly of small molecules, and its desorptions mostly of weakly bound ones, near 200 K. The 55 free-energy barriers to desorption from metals were 22% off, mostly too high, which passes, but is no better than guessing one value for all (rev-vdW-DF2 was 30% off, mostly too low, and misses). Without Au and Ag r²SCAN+rVV10's error is 32%, which would miss. The 31 on bare oxides and graphite were 18% off, which passes (rev-vdW-DF2 was 29% off, and misses). The 20 prefactors of desorption were 1.5 decades off, mostly too high, which only just passes, but is no better than guessing one value for all. The 16 free-energy barriers to a first reaction on metals were 26% off, mostly too low, which misses (rev-vdW-DF2 was 26% off, mostly too low, and misses). The 14 free-energy barriers to a layer's decomposition on metals were 51% off, mostly too high, which misses, and is no better than guessing one value for all (rev-vdW-DF2 was 50% off, and misses). The worst was four times too high, in a perfect layer that left its fragments no free site, and 3 more layers gave no value. The 10 chances that a precursor reacts at a collision were 4.2 decades off, too high in 8, which misses, and is no better than guessing one value for all (rev-vdW-DF2 was 4.0 decades off, too high in 8, and misses). About half of those references are our estimates from the dose that saturates a face, whereas the calculation is for its best site. The 12 chances that H₂ or CH₄ reacts at a collision with a metal were 1.6 decades off, too high in 12, which passes (rev-vdW-DF2 was 1.0 decades off, too high in 10, and passes). The 43 full layers' densities were 27% off, which misses. On metals the outcome was right for 42 of 43 molecules that react on heating, and 18 of 27 that leave whole, which misses. Another 5 of its slowest cases hadn't ended. No rate was checked for a precursor of Mo, Ru or Hf, on a native oxide, or for any precursor on a layer.", "definitions": "Energies are electronic ones, in eV, with no zero-point term. A binding energy, a top and a reaction energy count from the surface and the molecule apart, and are negative where they lie lower. A reaction's top is its highest saddle, or what stands in for one, and its products may lie higher still. Its barrier is that top above the whole molecule's bound state, as it's given. No barrier was searched between that state and the gas or a path's start, so the desorption barrier is taken as the binding's size. A reaction's values are those of the site where its path was followed, and its product may lie lower at another. A table of the fastest reaction's rates takes each method's own fastest at each temperature. But on a layer each reaction's way in from the gas was followed too, and gives the top where it's the harder step. A layer's loss counts from the intact layer, with any co-reactant apart. It's that of one of the better-held molecules, so a weaker one may go sooner, and the last ones later. A method that has no value for it is given r²SCAN+rVV10's in the fates. Those and the uptakes are a freshly dosed layer's, before any co-reactant. A star marks what is bound to the surface, and ·H a molecule or ligand that has taken up a hydrogen.", "rates": {"about": "Rates are by transition-state theory, from each named method's energies on r²SCAN+rVV10's structures, with a value for each temperature. The spread is the range of the methods' logarithms. rev-vdW-DF2 and optB88-vdW are close kin, so their agreement shows little. Gases are ideal, with their translation, rigid rotation, symmetry number and spin. Calculated vibrations are r²SCAN+rVV10's harmonic ones, of the whole molecule and of the surface's light atoms that it engages. A small imaginary one counts as real, and any under 50 cm⁻¹ is raised to that. Estimated vibrations come from a rule of ours, which turns a gas's rigid motions into soft vibrations and is fitted to calculated ones, so their prefactors are only typical ones. On 919 calculated states, most of them outside that fit, it misses the free energy's thermal part by 12% on average (about 13-fold in a rate at 280 °C), and by far more with bulky ligands, so it's shifted to match a like calculated state where there is one. For a bulky precursor that is bonded or reacting on an insulator's layer, that shift instead comes from fits of ours to how tightly its structure is held, made on about 4,000 calculated states. With each face left out in turn, they miss those states' thermal part by 5% on average (about threefold in a rate at 250 °C). They're less sure in the most crowded states, and at a top that is no saddle. Every site is taken to cover 0.2 nm², to match the calculated one, to ignore its neighbours and to trap each molecule that strikes it while it's empty. Desorption follows from that by detailed balance. “At once” marks a constant over kT/h, about 10¹³ s⁻¹, where this theory fails and no spread is given. A reaction's rate is how fast an unreacted site is converted for good, if that were its only reaction. A product can fall back until its by-product leaves, or until a further step uses it up, which is assumed to take a second. Only the time that a site spends unreacted is counted, so a rate can exceed that step's. A layer's group that leaves as a molecule counts as lost only once it's in the gas. An H atom that splits off an arriving molecule on a metal is assumed not to return. The rate includes the wait for a molecule, so it can't exceed the collisions, and methods that all reach that limit may still differ on the barrier. Tunnelling, other conformers and a weakly bound molecule's free gliding are left out, so the spread isn't the whole error. These are single steps on an ideal face, and not rates of growth.", "celsius": [150, 250, 350], "pressures_Pa": {"precursor": 10, "inhibitor": 100, "co-reactant": 100}}, "surfaces": {"H-covered Ru": {"is": "Ru(0001), with a full layer of H in fcc hollows", "work_function_eV": {"r²SCAN+rVV10": 5.07}}, "HfO₂": {"is": "amorphous HfO₂ with 6.7 OH per nm²", "note": "This is one patch of 1.2 nm² of one glass, whose sites differ from each other and from other patches'.", "slab's_band_edges_from_the_vacuum_eV": {"r²SCAN+rVV10": {"highest_filled": -5.69, "lowest_empty": -1.4}, "HSE06-D3(BJ)": {"highest_filled": -6.39, "lowest_empty": -1.07}}}}, "precursor_on_the_clean_surfaces": {"H-covered Ru": {"doubts": ["A ligand's leaving with one of the face's H wasn't among the sorts that were searched, and its top might be lower."], "whole_molecule": {"held_by": "no bond or hydrogen bond, going by distances", "shortest_distances_Å": {"its Hf to the face's Ru": 4.06}, "bader_charge_of_the_bound_molecule_e": 0.22, "binding_energy_eV": {"r²SCAN+rVV10": -1.17, "rev-vdW-DF2": -0.92, "optB88-vdW": -1.19, "spread": "0.27 eV (23%)"}, "vibrations": "calculated", "desorption": {"log10_rate_constant_per_second": {"r²SCAN+rVV10": [7.4, 9.9, 11.5], "rev-vdW-DF2": [10.4, 12.3, "at once"], "optB88-vdW": [9.7, 11.3]}}}, "fastest_reaction_by_r²SCAN+rVV10_at_250_C": {"equation": "Hf(NMe₂)₄ → HfC₈H₂₄N₄(H)*, with what it took from the face in brackets, and then C₂H₇N leaves to the gas, taking the face's H with it", "doubts": ["Some of these results are doubtful; see the notes after them."], "sort": "a reaction in which its N bonds to the face's H", "lengths_at_its_top_Å": {"N–H, forming": 1.73}, "desorption_barrier_of_the_by_product_eV": {"r²SCAN+rVV10": 0.56, "rev-vdW-DF2": 0.48, "optB88-vdW": 0.58, "spread": "0.10 eV (18%)"}, "vibrations": "calculated", "notes_on_the_results": {"doubts": ["Its by-product was taken away and the rest relaxed. A short scan of any bond that held it met nothing harder than the reaction itself, but no saddle was searched for, so the rate is an upper limit.", "Its reaction energy is that of a lower form of the product, to which no way was calculated."]}}, "other_reactions": [{"equation": "Hf(NMe₂)₄ → Hf(NMe₂)₃* + NMe₂*", "doubts": ["Some of these results are doubtful; see the notes after them."], "r²SCAN+rVV10": {"reaction_energy_eV": -0.68}, "notes_on_the_results": {"doubts": ["Its top is a constrained structure, and no saddle.", "At 250 °C its product mostly falls back.", "On its path the molecule comes near its periodic image, so the values include that contact."]}}, {"equation": "Hf(NMe₂)₄ → C₈H₂₃HfN₄* + H*, by C–H scission", "no_result": "DFT followed it, but its top, its product or its rate was unsound, so its values are left out. As calculated it wasn't clearly faster than those that are given, though it might be."}]}, "HfO₂": {"cell": "1.19 nm², 105 atoms before the gas, 1×1 k-points and 540 eV", "doubts": ["Some of these results are doubtful; see the notes after them."], "whole_molecule": {"held_by": "1 bond between its Hf and the face's O, 1 bond between its N and the face's Hf and 1 hydrogen bond between its N and the face's H", "shortest_distances_Å": {"its Hf to the face's O": 2.13, "its N to the face's Hf": 2.33, "its N to the face's H": 1.88}, "its_most_stretched_bond": "Hf–N, by 11%", "bader_charge_of_the_bound_molecule_e": 0.07, "binding_energy_eV": {"r²SCAN+rVV10": -2.19, "rev-vdW-DF2": -1.83, "optB88-vdW": -2.14, "HSE06-D3(BJ)": -2.18, "ωB97M-V": -2.24, "spread": "0.41 eV (19%)"}, "vibrations": "calculated", "desorption": {"log10_rate_constant_per_second": {"r²SCAN+rVV10": [-2.5, 2.2, 5.5], "rev-vdW-DF2": [5.7, 8.3], "optB88-vdW": [-1.9, 2.7, 5.9], "HSE06-D3(BJ)": [-2.4, 2.3, 5.5], "ωB97M-V": [-3.2, 5.0]}}}, "fastest_reaction_by_r²SCAN+rVV10_at_250_C": {"equation": "O–H* + Hf(NMe₂)₄ → O–Hf(NMe₂)₃* + HNMe₂", "doubts": ["Some of these results are doubtful; see the notes after them."], "sort": "exchange of its NMe₂ with the face's O–H", "lengths_at_its_top_Å": {"O–H, parting": 1.1, "Hf–O, forming": 2.56}, "desorption_barrier_of_the_by_product_eV": {"r²SCAN+rVV10": 1.08, "rev-vdW-DF2": 0.94, "optB88-vdW": 1.08, "HSE06-D3(BJ)": 0.92, "ωB97M-V": 1.17, "spread": "0.25 eV (23%)"}, "vibrations": "calculated and estimated", "notes_on_the_results": {"doubts": ["Another proposed path, which might be lower, came to nothing in DFT."]}}, "other_reactions": [{"equation": "Hf(NMe₂)₄ → HfC₈H₂₄N₄(H)*, with what it took from the face in brackets", "no_result": "DFT followed it, but its top, its product or its rate was unsound, so its values are left out. As calculated it wasn't clearly faster than those that are given, though it might be."}, {"equation": "Hf(NMe₂)₄ → Hf(NMe₂)₃* + NMe₂*", "no_result": "DFT followed it, but its top, its product or its rate was unsound, so its values are left out. As calculated it wasn't clearly faster than those that are given, though it might be."}], "notes_on_the_results": {"doubts": ["The face has rearranged under the bound molecule, in that 1 of its Hf–O bonds parted. The binding includes that, and no barrier to it was searched for."]}}}, "inhibitor_on_the_clean_surfaces": {"H-covered Ru": {"whole_molecule": {"held_by": "no bond or hydrogen bond, going by distances", "shortest_distances_Å": {"its N to the face's Ru": 3.54}, "bader_charge_of_the_bound_molecule_e": 0.11, "binding_energy_eV": {"r²SCAN+rVV10": -0.82, "rev-vdW-DF2": -0.68, "optB88-vdW": -0.82, "spread": "0.14 eV (17%)"}, "vibrations": "calculated", "desorption": {"log10_prefactor_per_second_at_250_C": 16.7, "log10_rate_constant_per_second": {"r²SCAN+rVV10": [8.2, 9.8, 10.9], "rev-vdW-DF2": [9.8, 11.1, 12.0], "optB88-vdW": [8.2, 9.8, 10.9], "spread": [1.6, 1.1]}}}, "fastest_reaction_by_r²SCAN+rVV10_at_250_C": {"equation": "aniline → NHPh* + H*, by N–H scission", "doubts": ["Some of these results are doubtful; see the notes after them."], "sort": "scission of its N–H bond", "lengths_at_its_top_Å": {"N–H, parting": 1.73}, "bader_charge_of_the_gas's_atoms_at_its_end_e": -0.29, "reaction_energy_eV": {"r²SCAN+rVV10": 1.0, "rev-vdW-DF2": 1.12, "optB88-vdW": 1.05, "spread": "0.12 eV (12%)"}, "vibrations": "calculated", "log10_prefactor_per_second_at_250_C": 12.3, "notes_on_the_results": {"doubts": ["By r²SCAN+rVV10 at 250 °C its H could return within a second, so its rate holds only if that H is carried off."]}}, "other_reactions": [{"equation": "aniline → C₆H₆N* + H*, by C–H scission", "doubts": ["Some of these results are doubtful; see the notes after them."], "r²SCAN+rVV10": {"reaction_energy_eV": 1.18}, "notes_on_the_results": {"doubts": ["Its reaction energy is that of a lower form of the product, to which no way was calculated."]}}]}, "HfO₂": {"cell": "1.19 nm², 105 atoms before the gas, 1×1 k-points and 540 eV", "whole_molecule": {"held_by": "1 bond between its N and the face's Hf and 1 hydrogen bond between its H and the face's O", "shortest_distances_Å": {"its N to the face's Hf": 2.45, "its H to the face's O": 1.93}, "bader_charge_of_the_bound_molecule_e": 0.05, "binding_energy_eV": {"r²SCAN+rVV10": -1.4, "rev-vdW-DF2": -1.18, "optB88-vdW": -1.42, "HSE06-D3(BJ)": -1.54}, "vibrations": "calculated", "desorption": {"log10_prefactor_per_second_at_250_C": 18.3, "log10_rate_constant_per_second": {"r²SCAN+rVV10": [3.1, 6.0, 8.0], "rev-vdW-DF2": [5.7, 8.1, 9.7], "optB88-vdW": [2.8, 5.8, 7.8], "HSE06-D3(BJ)": [1.4, 4.7, 6.9], "ωB97M-V": [1.9, 5.1, 7.2], "spread": [3.4, 2.8]}}}, "fastest_reaction_by_r²SCAN+rVV10_at_250_C": {"equation": "OH* + aniline → NHPh* + H₂O", "sort": "condensation of its N–H with the face's O–H group", "lengths_at_its_top_Å": {"N–H, parting": 1.44, "H–O, forming": 1.11, "Hf–N, forming": 2.28}, "reaction_energy_with_the_by_product_in_the_gas_eV": {"r²SCAN+rVV10": 0.28, "rev-vdW-DF2": 0.39, "optB88-vdW": 0.29, "HSE06-D3(BJ)": 0.1, "ωB97M-V": 0.25, "spread": "0.29 eV (104%)"}, "desorption_barrier_of_the_by_product_eV": {"r²SCAN+rVV10": 0.63, "rev-vdW-DF2": 0.58, "optB88-vdW": 0.65, "HSE06-D3(BJ)": 0.58, "ωB97M-V": 0.6, "spread": "0.07 eV (11%)"}, "vibrations": "calculated", "log10_prefactor_per_second_at_250_C": 13.2}, "other_reactions": [{"equation": "aniline → aniline*, which only swaps a proton with the face", "doubts": ["Some of these results are doubtful; see the notes after them."], "r²SCAN+rVV10": {"reaction_energy_eV": -1.37}, "notes_on_the_results": {"doubts": ["At 250 °C its product mostly falls back.", "Its saddle is very loose, or another motion's.", "Bonds other than its own changed too, and the energies include that.", "Its product is the whole molecule again, so its energy is no scission's, and its rate is only that of the swap."]}}]}}, "inhibitor_layers": {"H-covered Ru": {"no_layer": "No layer was built, since by r²SCAN+rVV10 the whole molecule leaves within a second even at 100 °C, and no reaction that was found would leave a lasting product within an hour at 1 kPa and up to 400 °C."}, "HfO₂": {"form": "a layer of C₆H₆N from aniline, held by N–Hf bonds, in place of some of the face's OH (aniline + OH* → C₆H₆N* + H₂O)", "molecules_in_the_cell": 5, "molecules_per_nm2": 4.2, "height_Å": 4.2, "bonds_to_the_face": {"N–Hf": {"for_each_molecule": 1.6, "mean_Å": 2.26}}, "share_of_the_face_hidden_from_above": 0.95, "widest_opening_from_above_Å": 1.2, "widest_opening_with_one_missing_Å": 2.3, "face's_protons_left_in_the_cell": {"O–H": 3}, "energy_of_adding_the_first_eV": {"r²SCAN+rVV10": 0.23, "rev-vdW-DF2": 0.34, "optB88-vdW": 0.24, "HSE06-D3(BJ)": 0.04, "ωB97M-V": 0.19, "spread": "0.30 eV (130%)"}, "loss_by_heat": {"equation": "C₆H₆N* + H* → aniline", "doubts": ["Some of these results are doubtful; see the notes after them."], "reaction_energy_with_the_by_product_in_the_gas_eV": {"r²SCAN+rVV10": 1.11, "rev-vdW-DF2": 0.84, "optB88-vdW": 1.06, "HSE06-D3(BJ)": 1.26, "ωB97M-V": 1.13, "spread": "0.42 eV (38%)"}, "vibrations": "calculated and estimated", "log10_rate_per_molecule_per_second": {"r²SCAN+rVV10": [4.8, 6.9], "rev-vdW-DF2": [6.7, 8.0], "optB88-vdW": [0.9, 4.2, 6.4], "HSE06-D3(BJ)": [0.2, 3.6, 5.9], "ωB97M-V": [0.3, 3.7, 6.0]}, "notes_on_the_results": {"doubts": ["A stretch of its way has no located saddle, and a higher one may lie there.", "Its top has no imaginary vibration among the atoms that were moved, so it's very flat, or needs more of the face to move.", "The layer is crowded, in that its weakest molecule gains 0.5 eV less than a lone one in r²SCAN+rVV10. Any one molecule's loss can relieve that, so a fast loss may only thin the layer."]}}, "loss_by_H₂O": {"equation": "C₆H₆N* + H₂O → aniline + OH*", "doubts": ["Some of these results are doubtful; see the notes after them."], "reaction_energy_with_the_by_product_in_the_gas_eV": {"r²SCAN+rVV10": -0.2, "rev-vdW-DF2": -0.23, "optB88-vdW": -0.03, "HSE06-D3(BJ)": 0.04, "ωB97M-V": -0.04, "spread": "0.27 eV (135%)"}, "vibrations": "calculated", "log10_rate_per_molecule_per_second": {"r²SCAN+rVV10": [4.2, 4.4, 4.0], "rev-vdW-DF2": [3.8, 3.4, 3.1], "optB88-vdW": [4.4, 4.0, 3.7], "HSE06-D3(BJ)": [3.1, 2.9, 2.7], "ωB97M-V": [3.3, 3.4, 3.1]}, "notes_on_the_results": {"doubts": ["A stretch of its way has no located saddle, and a higher one may lie there.", "One of its bonds parts where no saddle was located, so its saddle is that of another stage.", "The layer is crowded, in that its weakest molecule gains 0.5 eV less than a lone one in r²SCAN+rVV10. Any one molecule's loss can relieve that, so a fast loss may only thin the layer."]}}, "notes_on_the_results": {"doubts": ["At 200 °C, with the inhibitor at 100 Pa and what it gives off at 0.1 Pa, this layer's free energy is about 1.2 eV a cell above that of the clean face, by r²SCAN+rVV10 and a lone molecule's thermal terms. So it would fill only with more of the inhibitor, or less of that gas."]}}}, "comparison": {"about": "These are calculated steps on ideal slabs, and no forecast of whether or where a film grows, even where the methods agree. A rule that we built on such steps called 22 of 50 published cases of selective deposition rightly (44%), where always saying “no selectivity” gets 25. What follows comes from the same states as the rates above. The precursor's uptake is how often an empty site gains it for at least a second. Where the bound molecule stays that long, every collision is assumed to count, less any that a calculated saddle before that state turns back. Otherwise it's the collisions times the chance of its likeliest reaction that leaves its central atom there. It has a range where a product can fall back or carry that atom off, or where the whole molecule, if it ignored its neighbours, would fill most sites but leaves within a second, as the further step that uses that state up takes a second or no time. Where r²SCAN+rVV10 has a by-product leave within that second, its calculated exit is the further step, and gives no range. By our own criterion the inhibitor stays where a lone molecule takes the layer's form within 100 s at 100 Pa, and then can't return to the gas within a second. A form that loses an H to a metal, or an acidic one to a bare metallic nitride's N or a metal's adsorbed O (whose hop to the metal is assumed), stays instead unless it's over 0.2 eV uphill in free energy, with that H adsorbed or gone as H₂ at 0.1 Pa, and always where we lack the H's energy. The layer is then taken to be complete, unless heat removes one of its molecules, or takes one over the top of a scission on a metal (other than a β hydrogen's), within a second, which may only thin it, and the precursor then has no rate. Nor has it where a form that wouldn't last crosses such a top, or loses one of two fragments other than H, sooner than it returns to the gas. Otherwise, where no form stays the surface is taken to be clean, though a few molecules may still break there, and where only another form does, whose layer wasn't calculated, the precursor has no rate. A layer is full by our own cut-off on what a further molecule gains, and a missing molecule's site is as it was before the inhibitor came. Further bonds, cross-links and reactions of a molecule's leftover ligands are left out, and only a few sorts of loss were searched. A form that has given off a by-product is assumed not to return, though on a hydroxylated oxide it might, by taking a neighbouring OH's proton.", "the_inhibitor's_fate": {"H-covered Ru": {"r²SCAN+rVV10": ["doesn't stay", "doesn't stay", "doesn't stay"], "rev-vdW-DF2": ["doesn't stay", "doesn't stay", "doesn't stay"], "optB88-vdW": ["doesn't stay", "doesn't stay", "doesn't stay"]}, "HfO₂": {"r²SCAN+rVV10": ["thins or decomposes", "thins or decomposes", "thins or decomposes"], "rev-vdW-DF2": ["thins or decomposes", "thins or decomposes", "thins or decomposes"], "optB88-vdW": ["thins or decomposes", "thins or decomposes", "thins or decomposes"], "HSE06-D3(BJ)": ["thins or decomposes", "thins or decomposes", "thins or decomposes"], "ωB97M-V": ["reacts too slowly to stay", "thins or decomposes", "thins or decomposes"]}}, "log10_of_the_precursor's_uptake_on_H-covered Ru_over_that_on_HfO₂": {"without the inhibitor": {"r²SCAN+rVV10": [-1.2, -2.2, -2.8], "rev-vdW-DF2": [-2.9, -3.6, -3.8], "optB88-vdW": [-0.2, -1.1, -1.9], "spread": [2.7, 2.5, 1.9]}}, "at_250_C": {"the inhibitor": "By r²SCAN+rVV10, on H-covered Ru the inhibitor doesn't stay, and on HfO₂ it thins or decomposes. On HfO₂ heat removes a better-held molecule of the layer in very roughly 10^-5 s (C₆H₆N* + H* → aniline, +1.1 eV). What that leaves can differ from the calculated gap. On HfO₂ H₂O removes a better-held molecule of the layer in very roughly 10^-4 s (C₆H₆N* + H₂O → aniline + OH*, -0.2 eV). What that leaves can differ from the calculated gap.", "without the inhibitor": "By r²SCAN+rVV10, on H-covered Ru the precursor is taken up by reacting (Hf(NMe₂)₄ → HfC₈H₂₄N₄(H)*, with what it took from the face in brackets, and then C₂H₇N leaves to the gas, taking the face's H with it), at about 10^2 s⁻¹. On H-covered Ru part of that reaction's way has no calculated top, so the rate may be too high. On H-covered Ru every H is taken to stay, but some may leave as H₂ at this temperature, and the uptake at the freed atoms, which is left out, could be far faster and so overturn any lead of the other face's. On HfO₂ the precursor is taken up by reacting (O–H* + Hf(NMe₂)₄ → O–Hf(NMe₂)₃* + HNMe₂), at about 10^4 s⁻¹. Its calculated uptake is at least tenfold faster on HfO₂ by all 3 methods. It's over 1 s⁻¹ on both by all 3 methods."}}, "run_times": {"about": "Measured hours of all the calculations that this pair draws on, most of which other records share. A card is a GPU.", "programs": ["dft", "dft", "PET-MAD-S 1.6.0", "simple-dftd3 1.7"], "r²SCAN+rVV10": {"core_hours": 1545.42}, "rev-vdW-DF2": {"core_hours": 93.48}, "optB88-vdW": {"core_hours": 84.61}, "HSE06-D3(BJ)": {"core_hours": 34.07, "card_hours": 0.3}, "ωB97M-V": {"core_hours": 98.83, "card_hours": 0.68}, "searches, and other runs": {"core_hours": 528.2, "card_hours": 0.3}}}